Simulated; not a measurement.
{"formula": "FeTiV4O12", "space_group": "C2", "property": "relaxed structure and formation energy", "method": {"name": "r²SCAN+U (U = 2.5 eV on Fe, 1.4 eV on Ti and 1 eV on V)", "program": "dft", "known_error": "On oxides and halides with a U in our tests, it missed measured formation enthalpies by 0.03 eV per atom and volumes by 1% on average. Its competing phases and elements may have used any of our builds. Put on one zero, their energies agreed within 0.13 meV per atom in nine of ten, but about one magnetic run in fifty ended in another state."}, "notes": ["A learned potential took the relaxation's first steps, and DFT finished it. No distortion of lower symmetry was looked for, except any that an order of spins or orbitals brings, so the crystal may be unstable against one.", "The hull is built from a list of measured and predicted phases of these elements, in the same method. Most of those were relaxed by a learned potential and then loosely by DFT, which in a few left the potential's cell as it was.", "The energies of the metals with a U, and of O₂, F₂ and Cl₂, each have a shift that is fitted to measured formation enthalpies.", "A label such as V1 counts that element's sites, in the structure's order.", "The formation energy is relative to Fe's fitted energy, Ti's fitted energy, V's fitted energy and O₂'s fitted energy.", "Our list of phases has no other structure of this formula, so none was compared.", "Its gap is called direct or indirect in the zone of the magnetic cell, which is twice as large as the crystal's primitive cell and folds its bands.", "In our tests on oxides, the gap in r²SCAN with a U missed measured ones by 0.5 eV on average, and was about as often too wide as too narrow.", "r²SCAN+U can choose the wrong magnetic order, or give one to a crystal that really has none."], "caution": "Some of these results are doubtful; see the notes after them.", "values": {"formation_energy_eV_per_atom": -2.412, "energy_above_hull_meV_per_atom": 62, "band_gap_eV": 1.07, "gap_is_direct": true, "least_direct_gap_eV": 1.07, "density_g_per_cm3": 3.38, "volume_Å3_per_atom": 13.64, "magnetic_order": "antiferromagnetic", "kind_of_order_is_decided_in_this_method": false, "net_moment_μB_per_formula_unit": 0.0, "dimensions_of_bonding": 3, "is_polar": true, "nearest_neighbours_Å": {"V–O": 1.68, "Ti–O": 1.9, "Fe–O": 2.09}, "neighbours": {"Fe": "6 O (2 at 2.09, 2 at 2.11 and 2 at 2.19 Å)", "Ti": "6 O (2 at 1.90, 2 at 1.97 and 2 at 1.99 Å) [TiO₆ octahedron, angles 83 to 96°]", "V1": "4 O (1 at 1.68, 1 at 1.72 and 2 at 1.73 Å) [VO₄ tetrahedron]", "V2": "5 O at 1.68 to 2.13 Å [VO₅ trigonal bipyramid]", "O1 and O2": "1 V at 1.73 to 1.85 Å, 1 Ti at 1.90 to 1.97 Å and 1 Fe at 2.09 to 2.19 Å", "O3": "1 V at 1.68 Å and 1 Ti at 1.99 Å (V–O–Ti 152°)", "O4": "2 V at 1.72 and 1.85 Å (129° apart)", "O5": "2 V at 1.68 and 1.92 Å (144° apart)", "O6": "2 V at 1.73 and 2.13 Å and 1 Fe at 2.11 Å"}, "shortest_distances_of_other_pairs_Å": {"Fe–V": 3.14, "Fe–Ti": 3.17, "Ti–V": 3.22, "V–V": 3.23}, "lowest_mixture_of_other_formulas": [{"formula": "VO2", "space_group": "P2_1/c", "share_of_atoms": 0.5, "formation_energy_eV_per_atom": -2.465, "structure_is_from": "our own calculations"}, {"formula": "Fe2V4O13", "space_group": "P2_1/c", "share_of_atoms": 0.264, "formation_energy_eV_per_atom": -2.169, "structure_is_from": "the Materials Project"}, {"formula": "TiO2", "space_group": "I4_1/amd", "share_of_atoms": 0.167, "formation_energy_eV_per_atom": -3.301, "structure_is_from": "the Materials Project"}, {"formula": "Fe2O3", "space_group": "R-3c", "share_of_atoms": 0.069, "formation_energy_eV_per_atom": -1.703, "structure_is_from": "the Materials Project"}], "energy_above_that_mixture_meV_per_atom": 62}, "structure": {"cell": {"a": 10.502, "b": 8.936, "c": 5.529, "beta": 108.79}, "sites": [["Fe", "2a", 0, -0.0052, 0], ["Ti", "2b", 0, 0.1675, 0.5], ["V", "4c", 0.2166, 0.6889, 0.0477], ["V", "4c", 0.2191, 0.4819, 0.5706], ["O", "4c", 0.1027, 0.0229, 0.3898], ["O", "4c", 0.1105, 0.165, 0.8641], ["O", "4c", 0.127, 0.3262, 0.468], ["O", "4c", 0.1504, 0.6238, 0.7399], ["O", "4c", 0.1614, 0.5897, 0.2529], ["O", "4c", 0.1823, 0.8766, 0.0723]], "relaxed_in": "r²SCAN+U (U = 2.5 eV on Fe, 1.4 eV on Ti and 1 eV on V)", "before_relaxation": {"source": "a calculated one from the Alexandria database", "space_group": "C2", "cell": {"a": 10.64, "b": 9.146, "c": 5.635, "beta": 108.02}, "sites": [["Fe", "2a", 0, 0, 0], ["Ti", "2b", 0, 0.1797, 0.5], ["V", "4c", 0.2177, 0.6882, 0.0552], ["V", "4c", 0.2245, 0.4833, 0.5775], ["O", "4c", 0.1011, 0.0306, 0.3844], ["O", "4c", 0.1094, 0.165, 0.8598], ["O", "4c", 0.1266, 0.3273, 0.4769], ["O", "4c", 0.1548, 0.6239, 0.7491], ["O", "4c", 0.1623, 0.5867, 0.2588], ["O", "4c", 0.1787, 0.8742, 0.0768]]}}, "notes_on_the_results": {"notes": ["Through its 6 O, Fe shares edges with 2 Ti and 2 V, and corners with 4 V. Through its 6 O, Ti shares edges with 2 Fe, and corners with 6 V. Through its 4 O, V1 shares corners with 2 Fe, 1 Ti and 3 V (V–O–V 117 to 144°). Through its 5 O, V2 shares an edge with 1 Fe, and corners with 2 Ti and 3 V (V–O–V 117 to 144°).", "The TiO₂ in the mixture lies 8 meV per atom below its usual form, which is in space group P4_2/mnm (COD 9001681).", "The magnetic order is undecided, since the lowest states are too close to rank with confidence.", "The gap depends on the order: in r²SCAN+U and on the same k-points, another state, with a net moment of 6.0 μB per formula unit, has a gap that is 0.12 eV narrower.", "Occupations of the d shells' natural orbitals, out of 1 for each spin, with U = 2.5 eV on Fe and 1.4 eV on Ti and 1 eV on V: Fe, majority 1.00 × 2, 0.99, 0.98 × 2 and minority 0.96, 0.12, 0.07, 0.04 × 2; Ti, 0.30, 0.28, 0.18, 0.15, 0.14 in both spins; V1, majority 0.36, 0.35, 0.34, 0.30, 0.27 and minority 0.36, 0.34, 0.33, 0.28 × 2; V2, majority 0.95, 0.34, 0.31, 0.26, 0.23 and minority 0.30, 0.26, 0.23, 0.19, 0.10.", "The electrons with a U may settle in several states, and this is the lowest that a search found in this cell."]}, "run_times": {"relaxation_and_ground_state": ["The learned potential PET-OMat, first guess at the structure, which DFT may not use (18 atoms): 13 s on 4 vCPUs (AMD EPYC).", "r²SCAN+U single point, 9 runs (18 atoms): from 9 s (36 k-points, light settings) to 34 s (36 k-points, spin-polarised) on 4 vCPUs (AMD EPYC), summing to 3.7 min.", "r²SCAN+U single point, 16 runs (spin-polarised): from 14 s (36 atoms, 16 k-points, light settings) to 94 s (36 atoms, 98 k-points) on 16 vCPUs (AMD EPYC), summing to 8.9 min.", "r²SCAN+U search for the lowest filling of the orbitals, 2 runs (spin-polarised, light settings): 60 s (36 atoms, 9 k-points) and 2.3 min (18 atoms, 12 k-points) on 4 vCPUs (AMD EPYC).", "r²SCAN+U relaxation (18 atoms, 90 k-points, spin-polarised, 10 steps): 61 s on 16 vCPUs (AMD EPYC).", "r²SCAN+U single point with band energies, 3 runs (36 atoms, 98 k-points, spin-polarised): from 70 s (bands at 7 k-points) to 98 s (bands at 51 k-points) on 16 vCPUs (AMD EPYC), summing to 4.3 min.", "Together these used 4.3 vCPU-hours."]}}